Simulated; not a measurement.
{"formula": "Y2MgRh2", "space_group": "C2/c", "property": "relaxed structure and formation energy", "method": {"name": "r²SCAN", "program": "dft", "known_error": "On alloys and other crystals with few anions or none in our tests, it missed measured formation enthalpies by 0.05 eV per atom and volumes by 1.5% on average. Its competing phases and elements may have used any of our builds. Put on one zero, their energies agreed within 0.13 meV per atom in nine of ten, but about one magnetic run in fifty ended in another state."}, "notes": ["A learned potential took the relaxation's first steps, and DFT finished it. No distortion of lower symmetry was looked for, except any that an order of spins or orbitals brings, so the crystal may be unstable against one.", "The hull is built from a list of measured and predicted phases of these elements, in the same method. Most of those were relaxed by a learned potential and then loosely by DFT, which in a few left the potential's cell as it was.", "In our tests the cohesive energies of 22 transition metals missed by 0.4 eV per atom on average, and a compound carries its elements' errors in proportion.", "The states at the Fermi level are averaged over about 0.1 eV.", "The formation energy is relative to hcp Y (ferromagnetic in r²SCAN, unlike the real metal; the moments lower that metal by about 40 meV per Y atom), hcp Mg and fcc Rh."], "values": {"formation_energy_eV_per_atom": -0.715, "energy_above_hull_meV_per_atom": 33, "cohesive_energy_eV_per_atom": 4.88, "band_gap_eV": 0.0, "states_at_fermi_level_per_eV_per_atom": 0.51, "unenhanced_sommerfeld_coefficient_mJ_per_K2_per_mol_of_atoms": 1.19, "density_g_per_cm3": 6.44, "volume_Å3_per_atom": 21.03, "magnetic_order": "none", "dimensions_of_bonding": 3, "is_polar": false, "nearest_neighbours_Å": {"Mg–Rh": 2.64, "Y–Rh": 2.9}, "neighbours": {"Y": "6 Rh at 2.90 to 3.32 Å, 4 Mg (2 at 3.27, 1 at 3.38 and 1 at 3.48 Å) and 3 Y (2 at 3.51 and 1 at 3.61 Å)", "Mg": "4 Rh (2 at 2.64 and 2 at 2.66 Å) and 8 Y (4 at 3.27, 2 at 3.38 and 2 at 3.48 Å) [distorted icosahedron]", "Rh": "2 Mg at 2.64 and 2.66 Å, 1 Rh at 2.64 Å and 6 Y at 2.90 to 3.32 Å [1 more Rh at 3.21 Å]"}, "lowest_mixture_of_other_formulas": [{"formula": "YMgRh", "space_group": "Pnma", "share_of_atoms": 0.6, "formation_energy_eV_per_atom": -0.664, "structure_is_by_analogy": true}, {"formula": "YRh", "space_group": "Pm-3m", "share_of_atoms": 0.4, "formation_energy_eV_per_atom": -0.874, "structure_is_from": "the Materials Project"}], "energy_above_that_mixture_meV_per_atom": 33}, "structure": {"cell": {"a": 10.31, "b": 5.43, "c": 7.888, "beta": 107.73}, "sites": [["Y", "8f", 0.1473, 0.1492, 0.1494], ["Mg", "4e", 0, 0.6361, 0.25], ["Rh", "8f", 0.1364, 0.3487, 0.5133]], "relaxed_in": "r²SCAN", "before_relaxation": {"source": "a calculated one from the Alexandria database", "space_group": "C2/c", "cell": {"a": 10.352, "b": 5.455, "c": 7.927, "beta": 107.59}, "sites": [["Y", "8f", 0.1474, 0.1494, 0.1494], ["Mg", "4e", 0, 0.6403, 0.25], ["Rh", "8f", 0.1355, 0.3497, 0.5122]]}}, "notes_on_the_results": {"notes": ["Another structure of this formula, one from Alexandria in space group Immm, lies 32 meV per atom below the crystal. That structure has a formation energy of −0.747 eV per atom and 20.8 Å³ per atom, and is listed with 5 atoms in its primitive cell. On its own mesh of k-points, that structure's gap is zero in r²SCAN.", "No lower state came from starting with parallel or opposed spins."]}, "run_times": {"relaxation_and_ground_state": ["The learned potential PET-MAD, first guess at the structure, which DFT may not use (10 atoms): 14 s on 4 vCPUs (AMD EPYC).", "r²SCAN single point, 2 runs (10 atoms): 22 s (192 k-points, light settings) and 30 s (64 k-points, spin-polarised) on 4 vCPUs (Intel Xeon).", "r²SCAN single point, 9 runs: from 16 s (10 atoms, 192 k-points, spin-polarised, light settings) to 45 s (20 atoms, 96 k-points, spin-polarised, light settings) on 16 vCPUs (Intel Xeon), summing to 3.8 min.", "r²SCAN relaxation (10 atoms, 192 k-points, 6 steps): 19 s on 16 vCPUs (Intel Xeon).", "r²SCAN single point with band energies (10 atoms, 240 k-points, bands at 297 k-points): 22 s on 16 vCPUs (Intel Xeon).", "Together these used 76 vCPU-minutes."]}}